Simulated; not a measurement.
{"formula": "LaRu2Al10", "space_group": "Cmcm", "property": "Mössbauer parameters", "of": {"nucleus": "99Ru"}, "method": {"name": "r²SCAN", "program": "dft", "known_error": "In our tests its isomer shifts missed 11 measured ones by 0.06 mm/s on average, of a range of 1.9."}, "notes": ["The parameters are for atoms at rest. Velocities are for the γ ray of 89.4 keV. The coupling is eQVzz, for the excited level's tabulated quadrupole moment Q of +231 mb (Stone, IAEA, INDC(NDS)-0833, 2021).", "The isomer shift is against Ru metal, from the density at the nucleus by a straight line that is fitted to the measured shifts of 11 sites. Four of those are complex ions, which we calculated in salts of our own choice. We haven't compared this nucleus's calculated couplings with measured ones."], "structure": {"cell": {"a": 9.107, "b": 10.294, "c": 9.171}, "sites": [["La", "4c", 0, 0.1216, 0.25], ["Ru", "8d", 0.25, 0.25, 0], ["Al", "8e", 0.2295, 0, 0], ["Al", "8f", 0, 0.164, 0.6019], ["Al", "8f", 0, 0.3782, 0.0523], ["Al", "8g", 0.1481, 0.63, 0.25], ["Al", "8g", 0.2278, 0.3643, 0.25]], "relaxed_in": "r²SCAN", "starting_structure": "a calculated one from the Materials Project"}, "values": {"sites": {"Ru": {"isomer_shift_mm_per_s": -0.35, "quadrupole_coupling_mm_per_s": 0.21, "Vzz_1e21_V_per_m2": 2.75, "asymmetry": 0.48, "Vzz_axis": "at 24° to its shortest bond (to Al)"}}}, "ground_state": {"method": "r²SCAN", "program": "dft", "energy_above_hull_meV_per_atom": 0, "magnetic_order": "none"}, "notes_on_the_results": {"notes": ["By Löwdin's projections, Ru's d orbitals hold 7.66 electrons, and dxy + dx²−y² − (dxz + dyz)/2 − dz² is +0.02, with z along the axis of Vzz. These counts move charge from anions to cations, so they compare only between sites with like neighbours, and to about 0.03 electron. A positive imbalance makes Vzz more positive, but uneven p orbitals, which aren't counted, often outweigh it."]}, "run_times": {"this_property": ["r²SCAN single point with electric field gradients, 2 runs (26 atoms): 11 s (128 k-points) and 15 s (256 k-points) on 16 vCPUs (AMD EPYC).", "r²SCAN single point (26 atoms, 240 k-points): 23 s on 16 vCPUs (AMD EPYC).", "Together these used 13 vCPU-minutes."]}}